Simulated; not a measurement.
{"formula": "Rb3Bi2PaO9", "space_group": "P-3m1", "property": "spin–orbit splittings at the band edges", "method": {"name": "r²SCAN with spin–orbit coupling", "program": "dft", "known_error": "In our tests on 11 semiconductors with no atom heavier than tellurium, r²SCAN's split-off energies were typically 5% under the measured ones (in Carrier and Wei, arXiv:cond-mat/0403409), while its gaps are usually too narrow, and its spin splittings have had only one test against measurement (Sakano et al., arXiv:1205.3005)."}, "notes": ["The bands, and so the gap, were made self-consistent with spin–orbit coupling, with no atom moved.", "The crystal has an inversion, which with time reversal keeps every level twofold, so no band's spins are split.", "The remaining notes are on the crystal's structure and ground state.", "Few compounds of Pa have been made, so a missing competing phase is likelier than usual.", "The ground state's two gaps alone don't show whether spin–orbit coupling has inverted the bands.", "Where empty 5f levels set the gap, that in r²SCAN can be far narrower than a hybrid functional's, and we haven't tested it against measurement."], "caution": "Some of these results are doubtful; see the notes after them.", "structure": {"cell": {"a": 6.032, "c": 7.409}, "sites": [["Rb", "1a", 0, 0, 0], ["Rb", "2d", "1/3", "2/3", 0.3276], ["Bi", "2d", "1/3", "2/3", 0.8364], ["Pa", "1b", 0, 0, 0.5], ["O", "3e", 0.5, 0, 0], ["O", "6i", 0.1683, 0.8317, 0.6695]], "relaxed_in": "r²SCAN", "starting_structure": "a calculated one from the Alexandria database"}, "values": {"r²SCAN_gap_without_the_coupling_eV": 0.12, "r²SCAN_gap_with_the_coupling_eV": 0.07, "valence_top_at": "Γ", "conduction_bottom_at": "Γ", "valence_spin_splitting_meV": 0, "valence_spin_splitting_coefficient_α_eV_Å": 0, "conduction_spin_splitting_meV": 0, "conduction_spin_splitting_coefficient_α_eV_Å": 0}, "ground_state": {"method": "r²SCAN", "program": "dft", "energy_above_hull_meV_per_atom": 30, "magnetic_order": "none"}, "notes_on_the_results": {"notes": ["In so narrow a gap the coupling may have inverted the bands, which this calculation doesn't check.", "Without the coupling, the valence edge at A has three levels within 14 meV. With it, the second pair of levels there lies 11 meV lower than the first, and the third 27 meV lower. The closest fit to one threefold level has a split-off energy of 19 meV. That doesn't count as a value, since unrelated levels can fit so small an energy by chance.", "Without the coupling, the conduction edge isn't a threefold level that lies clear of the other bands, so it gets no split-off energy."]}, "run_times": {"this_property": ["r²SCAN+SOC single point with band energies (15 atoms, 100 k-points, with a search for the band edges over many further k-points): 12 s on 16 vCPUs (Intel Xeon)."]}}